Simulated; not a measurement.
{"fragment": "SiCH3", "formula": "SiCH3", "face": "Pt(111)", "about": "Part of a network of reactions for the thermal atomic layer deposition of Pt on itself. The slab was cut from the crystal at rev-vdW-DF2's lattice (a = 3.954 Å), and is 6.8 Å thick, with its lowest 50% of atoms held. In rev-vdW-DF2's tests of this slab with Cl, CO and an adatom, a finer k-mesh than the energies' moved an energy of adsorption by up to 0.02 eV (1.5%), a wider cell (where the site was the same) by 0.03 eV (1.7%), and more held layers by 0.04 eV (2.7%), where the percentages are of those energies' mean size.", "method": "Plane-wave PAW DFT. rev-vdW-DF2 made the structures and vibrations, from starts that learned potentials proposed, and r²SCAN+rVV10, optB88-vdW and RPBE are single points on those structures. optB88-vdW is close kin to rev-vdW-DF2, so their agreement shows little, and RPBE has no dispersion, so it binds large fragments too weakly. A star marks what is adsorbed. Each fragment is alone in its cell on a clean face, where a film that grows is crowded and rough. Energies are electronic, with no zero-point energy unless they say so. The slab is Pt76, with its lowest 38 atoms held, in a cell of 1.29 nm² by 25 Å, with a dipole correction. Its k-mesh is 2×2 shifted for structures and 3×3 shifted for energies, which are extrapolated from a Gaussian smearing of 0.2 eV. Each energy had a search for lower electronic states. rev-vdW-DF2's also tested for a magnet, and the other methods have spin only where it found one. Free molecules and solids were relaxed in rev-vdW-DF2 too, in cells and meshes of their own, and each method has one cutoff for them and the slab. Atoms count as bonded within 1.22 times the sum of their covalent radii plus 0.1 Å, and hollows of different stacking aren't told apart. Wavenumbers are with the slab held still, so by the reduced mass the stretch of a bond to one of its atoms is too low, by up to about half where that atom is much the lighter.", "search": "The learned potential PET-MAD relaxed 40 starts, which were made by docking it at random sites. It then tried 16 changes to the lowest. Another learned potential relaxed 96 more starts. DFT relaxed 2 of the proposed structures.", "known_errors": ["Against 9 binding energies of H, O and small molecules on Ru, Rh and Ir, derived from measurements, the mean absolute error was 0.33 eV (29% of the mean size) in rev-vdW-DF2, 0.49 (43%) in r²SCAN+rVV10, 0.33 (29%) in optB88-vdW and 0.29 (25%) in RPBE. In rev-vdW-DF2, all of them were too strong. RPBE's error is mostly that of NH₃ and two alkanes, which it binds too weakly or not at all. In rev-vdW-DF2, 7 differences between them of over 0.2 eV (0.61 on average) were 25% off, and 100% had the right sign. So rev-vdW-DF2 missed our pass mark (0.2 eV and 25%, with differences under 50% off and 85% right in sign). Trends between faces are barely tested. No measured case had a halogen, a precursor or a large ligand, or was on Mo or a compound.", "A random 75 early fragments were searched again, about three times as hard and from another seed. In rev-vdW-DF2 that found a state over 0.1 eV lower (3% of a mean formation energy) in 6 of them, by at most 0.8 eV. The larger ones among them had had about 50 to 65 starts on PET-MAD, where later ones have 112."], "formation_energy_eV": {"reaction": "CH4(g) + SiH4(g) → SiCH3* + 2.5 H2(g)", "rev-vdW-DF2": -2.34, "r²SCAN+rVV10": -2.59, "optB88-vdW": -2.24, "RPBE": -1.71, "range": "0.88 eV, 40% of their mean size (0.35 eV without RPBE)", "signs": "agree"}, "in_rev-vdW-DF2": {"bonded": "Si to 3 Pt", "bonds_to_the_slab_Å": {"Si5–Pt(s)": [2.3, 2.3, 2.3]}, "own_bonds_Å": {"C1–H2": 1.1, "C1–H3": 1.1, "C1–H4": 1.1, "C1–Si5": 1.86}, "bader_charge_e": 1.51, "bader_charges_e": {"C1": -0.75, "H2": 0.05, "H3": 0.05, "H4": 0.05, "Si5": 2.1}, "work_function_eV": {"clean": 5.95, "with_it": 5.28}, "d_band_centre_of_the_bonded_atoms_when_clean_eV": -2.18, "largest_move_of_a_slab_atom_Å": 0.14, "wavenumbers_cm-1": "89 94 100 255 256 306 730 730 731 1212 1383 1384 2944 3034 3035", "structure_Å": "C1 0.00 0.00 3.49; H2 -0.59 0.85 3.86; H3 1.03 0.09 3.86; H4 -0.44 -0.94 3.86; Si5 0.00 0.00 1.63; Pt(s) -1.70 -0.20 0.09; Pt(s) 1.02 -1.38 0.09; Pt(s) 0.68 1.57 0.09"}, "run_times": ["a search for a fragment's poses with the learned potential PET-MAD (81 atoms): 199 s on 16 vCPUs (Intel Xeon).", "relaxations with a learned potential, and not DFT (81 atoms): 15 s on one shared H100.", "rev-vdW-DF2 relaxation of a slab, 3 runs (76 to 81 atoms): 85 to 332 s each on 16 vCPUs (AMD EPYC, Intel Xeon).", "rev-vdW-DF2 single point on a slab, with a search for lower electronic states, 3 runs (76 to 81 atoms): 26 to 652 s each on 16 vCPUs (AMD EPYC).", "r²SCAN+rVV10 single point on a slab, with a search for lower electronic states, 2 runs (76 to 81 atoms): 201 to 365 s each on 16 vCPUs (AMD EPYC).", "optB88-vdW single point on a slab, with a search for lower electronic states, 2 runs (76 to 81 atoms): 106 to 156 s each on 16 vCPUs (AMD EPYC, Intel Xeon).", "RPBE single point on a slab, with a search for lower electronic states, 2 runs (76 to 81 atoms): 80 to 88 s each on 16 vCPUs (Intel Xeon).", "rev-vdW-DF2 force constants of an adsorbate by finite differences in the DFT code (81 atoms): 1,026 s on 16 vCPUs (Intel Xeon)."]}